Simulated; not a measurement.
{"formula": "Ti5MnSb2", "space_group": "I4/mcm", "property": "plasma frequency and Fermi velocity", "method": {"name": "r²SCAN", "program": "The DFT code and BoltzTraP2 26.3.1", "known_error": "In our tests on 28 metals, its plasma frequencies missed the measured ones by 13% in the median and were mostly too high, most of all in the magnets Fe and FeSn, at 1.7 and 2.6 times the measured."}, "notes": ["BoltzTraP2 interpolated the bands from 468 irreducible k-points. The sums over the Fermi surface are at 300 K, without spin–orbit coupling. The plasma frequency is Drude's, unscreened. All electrons are taken to have one mean free path λ, which isn't calculated. Correlations that make electrons heavier are left out.", "These are the figures of the magnetic order that is given, and can change much with that order.", "The remaining notes are on the crystal's structure and ground state.", "r²SCAN can give a metal moments that are too large, or that the real one lacks, and can choose the wrong order."], "structure": {"cell": {"a": 10.463, "c": 5.168}, "sites": [["Ti", "4b", 0, 0.5, 0.25], ["Ti", "16k", 0.0724, 0.2061, 0], ["Mn", "4a", 0, 0, 0.25], ["Sb", "8h", 0.1632, 0.6632, 0]], "relaxed_in": "r²SCAN", "starting_structure": "a calculated one from the Materials Project"}, "values": {"plasma_frequency_eV": 2.63, "rms_fermi_velocity_1e5_m_per_s": 2.27, "resistivity_times_mean_free_path_1e-16_ohm_m2": 18.4, "lowest_plasma_frequency_eV": 1.93, "highest_plasma_frequency_eV": 3.65, "resistivity_times_mean_free_path_along_best_axis_1e-16_ohm_m2": 10.1, "resistivity_times_mean_free_path_along_worst_axis_1e-16_ohm_m2": 31.3, "spin_polarisation_of_current_percent": -42}, "ground_state": {"method": "r²SCAN", "program": "dft", "energy_above_hull_meV_per_atom": 4, "magnetic_order": "ferromagnetic"}, "notes_on_the_results": {"notes": ["The plasma frequency is 1.93 eV in the ab plane and 3.65 along c, with a root mean square of 2.63.", "The resistivity times λ is 31.3 × 10⁻¹⁶ Ω m² in the ab plane and 10.1 along c, with a harmonic mean of 18.4.", "The mean plasma frequency is 1.42 eV for the majority spin and 2.21 eV for the minority spin, which add in squares. In these sums the two spins have 0.56 and 0.35 states per eV and atom, with root-mean-square velocities of 1.56 and 3.08 × 10⁵ m/s. With one relaxation time, the current's spin polarisation is 42%, in favour of the minority spin."]}, "run_times": {"this_property": ["r²SCAN single point with band energies, 7 runs (16 atoms, 320 k-points, spin-polarised): from 29 s (bands at 110 k-points) to 3.0 min (bands at 468 k-points) on 16 vCPUs, summing to 9.3 min.", "BoltzTraP2, band interpolation and Boltzmann transport, 4 runs (16 atoms, 21 bands): from 5 s (42 irreducible k-points) to 6 s (468 irreducible k-points) on 4 vCPUs (Intel Xeon), summing to 21 s.", "Together these used 2.5 vCPU-hours."]}}